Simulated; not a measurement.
{"material": "amorphous SiO₂/largely crystalline HfO₂ with an oxide layer of 50% Ba and 50% Tl, at 10.9×10¹⁴ cations/cm²", "family": "thinner and thicker dipole layers between amorphous silica and largely crystalline hafnia", "design": {"dopant": "Tl", "codopant": "Ba", "share": 50, "cations": 12}, "added_cations_1e14_per_cm2": {"Ba": 5.44, "Tl": 5.44}, "method": "Learned potentials made this structure. NEP89 quenched the two films, and PET-MAD relaxed them, and then, with every mass set to 25 u, melted the middle of the stack at 5000 K, held it at 3200 K for 4.5 ps, cooled it to 1400 K in 9 ps and then to 100 K, and relaxed it. r²SCAN at 500 eV (PAW, Γ point, dipole correction) then relaxed it for up to 12 steps, towards 0.12 eV/Å. Atoms tagged 0 stayed where the potentials put them, and those tagged 2 moved as one body. The undoped stacks' and crystalline oxides' values were calculated beforehand in the DFT code, with the same PAW files. A threshold shift is the vacuum step of a blank, which is the same stack with a layer of HfO₂, less this stack's. The blank's layer has as many cations as this one. What HSE06 adds to the blank is taken from a blank with eight. No cell was tested for whether bonds still join the silica to the hafnia.", "check_against_measurements": "At this dose the method failed its check. With La, Al and Y, mean shifts from the blank were 0.37 V off, where predicting no shift gives 0.29, though the three came out in the measured order. From the stack with no layer, which wasn't the check's zero, they were 0.20 V off. The measured values were interpolated or scaled from other doses, and the other elements and quantities are unchecked at this one. No measured shift was compared for Ba. No measured shift was compared for Tl.", "limits": "There is no silicon channel, gate metal or fixed charge, and the layer was put at the interface by hand. The potentials have no explicit long-range electrostatics. PET-MAD's energies favour large dipoles more than r²SCAN's do, so it probably exaggerates differences between layers. The slab's free faces can set its gap. The melt's height is fixed by an assumed volume for each oxide, which the added thickness mostly repeats.", "note": "This is one small glass. Its step scatters from glass to glass by 0.6 to 1.2 V, depending on the layer, so only the mean of many is a prediction. A state's shares are as the DFT code divides it among the atoms, and another division would give other shares.", "zero_of_the_shifts": "The blank only adds HfO₂ to HfO₂, which should shift nothing, yet its vacuum step lies 0.41 ± 0.05 V from that of the stack with no layer, for an unknown cause. So the zero of these shifts is unsure by about that much, and those from the blank were mostly more negative than the measured ones.", "threshold_shift_of_all_cells_V": {"mean": -1.543, "standard_error": 0.081, "cells": 124, "mean_from_the_stack_with_no_layer": -1.138}, "r2SCAN": {"vacuum_step_hafnia_less_silica_eV": -0.829, "slab_gap_eV": 2.678, "highest_filled_state_shares": {"O": 0.69, "Si": 0.0, "Hf": 0.01, "Ba": 0.06, "Tl": 0.24}, "lowest_empty_state_shares": {"O": 0.33, "Si": 0.01, "Hf": 0.03, "Ba": 0.1, "Tl": 0.53}, "threshold_shift_V": -0.639, "largest_force_left_eV_per_angstrom": 0.035, "dopants": {"Ba": {"effective_coordination_number": 5.51, "oxygen_bond_angstrom": 2.707, "share_of_its_oxygens_on_Si": 0.58, "share_of_its_oxygens_on_Hf": 0.38}, "Tl": {"effective_coordination_number": 3.27, "oxygen_bond_angstrom": 2.582, "share_of_its_oxygens_on_Si": 0.68, "share_of_its_oxygens_on_Hf": 0.27}}, "Si_O_Si_bridges": 43, "oxygens_on_one_Si": 10, "O_O_bonds": 0}, "structure_from_the_learned_potentials": {"cell_angstrom": [10.5, 10.5, 31.0], "elements": "O O Si O O O O O O O Si O O O Si Si O O Si Si O O Si Si O O Si O Si Si O Si Si Si Si Si O Si Si O Si O Si O O O O O Si O O O O O O Si O O O O O O O Si O O Si O O O O O O Hf Hf Hf O O O Hf O O O O O Hf O O O Hf Hf Hf O O O Hf O O O O O Hf O O O O O O O Hf O O O O Hf O Hf O O Hf Hf O O O Hf O O O O O Hf O Hf Hf Hf Hf O Hf O O O Hf O Hf O O O Ba O Ba O Tl Tl O Ba Ba Tl O O Ba Tl Tl Tl O Ba", "tags": "101000101101001011110110100000111000111111111010111100001000001000010111221122212111221111121222212112122121221211111212211122222221111211122221111111111111111111111", "positions_angstrom": [[8.579, 8.881, 10.161], [10.096, 2.97, 6.21], [1.546, 2.695, 10.971], [10.276, 7.886, 8.334], [8.275, 9.634, 7.69], [0.673, 5.413, 7.452], [8.152, 4.289, 10.63], [6.567, 9.819, 5.545], [0.372, 3.812, 10.808], [1.185, 2.193, 12.519], [7.968, 6.648, 6.559], [5.475, 7.083, 13.173], [10.433, 0.871, 7.755], [6.603, 4.826, 8.552], [6.87, 6.722, 12.465], [10.237, 1.318, 6.2], [5.436, 6.952, 15.842], [9.631, 3.745, 13.625], [8.412, 4.626, 14.353], [1.038, 6.735, 11.366], [8.426, 7.992, 5.704], [3.082, 3.186, 11.022], [4.506, 7.165, 14.554], [3.906, 7.888, 8.109], [1.191, 6.214, 9.85], [9.047, 0.356, 5.576], [1.273, 0.52, 8.586], [5.052, 3.951, 6.73], [8.095, 9.594, 6.078], [8.754, 8.41, 8.642], [5.432, 4.091, 10.69], [2.646, 9.231, 10.554], [4.542, 2.732, 10.424], [2.573, 0.771, 6.046], [4.541, 2.48, 7.181], [5.128, 10.182, 6.211], [3.15, 10.267, 11.635], [0.552, 2.927, 13.894], [9.111, 8.504, 11.687], [7.717, 8.129, 12.494], [6.727, 4.897, 10.17], [6.645, 6.35, 10.895], [1.884, 5.669, 14.134], [1.517, 5.751, 12.54], [1.965, 8.054, 11.492], [2.347, 10.496, 7.482], [3.773, 8.589, 14.478], [4.578, 6.407, 7.961], [9.425, 3.374, 10.186], [1.582, 4.068, 14.509], [7.685, 5.548, 13.197], [9.116, 1.848, 10.534], [7.896, 7.128, 8.129], [5.435, 1.147, 6.892], [3.135, 2.264, 6.385], [9.962, 4.317, 7.173], [9.853, 9.668, 12.447], [4.354, 2.448, 8.787], [2.32, 7.533, 7.871], [6.473, 6.124, 6.202], [8.878, 5.3, 6.449], [1.109, 0.936, 5.365], [3.854, 8.586, 9.596], [0.96, 6.769, 8.346], [9.624, 3.639, 8.619], [4.681, 8.892, 7.096], [5.628, 5.337, 7.353], [1.512, 1.768, 9.615], [3.78, 10.468, 5.287], [9.977, 7.132, 11.602], [8.954, 5.574, 15.538], [1.382, 9.761, 9.625], [5.754, 5.611, 23.703], [7.009, 2.109, 25.284], [8.856, 3.818, 20.015], [5.827, 1.996, 21.557], [8.477, 5.613, 23.889], [5.754, 2.11, 23.702], [5.717, 0.36, 25.659], [3.175, 7.377, 20.452], [5.715, 7.366, 25.658], [2.126, 2.018, 20.029], [4.596, 8.996, 20.022], [3.481, 0.39, 18.16], [0.462, 3.862, 25.651], [9.593, 7.362, 24.177], [2.012, 9.008, 19.96], [9.832, 7.298, 22.021], [4.958, 3.876, 21.991], [3.25, 0.28, 20.147], [8.574, 0.502, 20.153], [7.011, 9.108, 25.284], [7.008, 0.13, 21.398], [3.229, 2.112, 23.898], [5.757, 9.107, 23.701], [9.591, 3.862, 24.176], [0.463, 0.361, 25.651], [2.8, 3.752, 18.121], [8.479, 9.111, 23.89], [1.821, 0.27, 21.748], [7.007, 7.565, 21.321], [4.341, 7.364, 24.189], [9.543, 9.114, 20.138], [8.158, 7.36, 25.707], [2.903, 3.862, 25.711], [4.539, 7.335, 22.07], [5.715, 3.864, 25.659], [1.919, 3.896, 21.645], [8.156, 3.862, 25.703], [1.754, 9.11, 25.284], [7.413, 5.24, 20.391], [0.461, 7.362, 25.651], [4.569, 5.697, 20.001], [9.968, 5.665, 19.912], [5.848, 5.706, 21.521], [7.485, 2.449, 20.601], [0.778, 2.053, 21.579], [0.505, 5.606, 23.695], [9.874, 3.882, 21.969], [1.755, 5.609, 25.283], [7.01, 5.612, 25.284], [2.054, 5.782, 19.893], [4.527, 0.355, 21.997], [7.769, 0.298, 18.438], [9.592, 0.362, 24.178], [3.226, 9.114, 23.898], [2.902, 0.362, 25.713], [3.227, 5.613, 23.897], [0.501, 2.11, 23.696], [8.158, 0.36, 25.706], [4.343, 0.362, 24.19], [9.832, 0.381, 22.059], [8.605, 7.223, 20.097], [0.583, 9.115, 21.559], [5.779, 9.104, 21.626], [4.343, 3.864, 24.187], [6.334, 0.236, 15.343], [3.214, 3.876, 20.006], [1.849, 7.367, 21.923], [0.504, 9.107, 23.696], [8.475, 2.111, 23.89], [1.756, 2.111, 25.283], [2.901, 7.362, 25.712], [0.72, 5.615, 21.564], [0.308, 1.695, 14.874], [7.289, 3.644, 14.965], [7.925, 7.36, 18.316], [5.46, 10.076, 13.049], [1.085, 6.659, 15.097], [0.616, 5.096, 17.337], [8.869, 3.799, 18.086], [8.527, 1.262, 12.688], [9.392, 7.848, 15.377], [5.32, 1.589, 11.21], [6.793, 5.322, 17.287], [1.607, 9.924, 13.685], [1.337, 1.479, 17.65], [4.617, 2.162, 20.009], [9.992, 2.004, 19.984], [5.798, 9.251, 17.215], [5.131, 3.398, 13.774], [4.757, 2.209, 17.405], [7.074, 0.962, 9.423], [3.497, 5.858, 14.34], [8.302, 1.513, 16.22]]}, "structure_after_r2SCAN": {"cell_angstrom": [10.5, 10.5, 31.0], "elements": "O O Si O O O O O O O Si O O O Si Si O O Si Si O O Si Si O O Si O Si Si O Si Si Si Si Si O Si Si O Si O Si O O O O O Si O O O O O O Si O O O O O O O Si O O Si O O O O O O Hf Hf Hf O O O Hf O O O O O Hf O O O Hf Hf Hf O O O Hf O O O O O Hf O O O O O O O Hf O O O O Hf O Hf O O Hf Hf O O O Hf O O O O O Hf O Hf Hf Hf Hf O Hf O O O Hf O Hf O O O Ba O Ba O Tl Tl O Ba Ba Tl O O Ba Tl Tl Tl O Ba", "tags": "101000101101001011110110100000111000111111111010111100001000001000010111221122212111221111121222212112122121221211111212211122222221111211122221111111111111111111111", "positions_angstrom": [[8.544, 8.891, 10.157], [10.096, 2.97, 6.21], [1.583, 2.661, 10.934], [10.276, 7.886, 8.334], [8.275, 9.634, 7.69], [0.673, 5.413, 7.452], [8.166, 4.223, 10.62], [6.567, 9.819, 5.545], [0.429, 3.8, 10.771], [1.183, 2.083, 12.428], [7.968, 6.648, 6.559], [5.412, 6.965, 13.048], [10.433, 0.871, 7.755], [6.603, 4.826, 8.552], [6.843, 6.652, 12.4], [10.237, 1.318, 6.2], [5.399, 6.628, 15.683], [9.556, 3.596, 13.365], [8.349, 4.424, 14.168], [0.994, 6.714, 11.333], [8.426, 7.992, 5.704], [3.12, 3.141, 11.034], [4.452, 6.944, 14.429], [3.906, 7.888, 8.109], [1.192, 6.19, 9.831], [9.047, 0.356, 5.576], [1.273, 0.52, 8.586], [5.052, 3.951, 6.73], [8.095, 9.594, 6.078], [8.754, 8.41, 8.642], [5.477, 4.018, 10.701], [2.606, 9.216, 10.551], [4.565, 2.681, 10.416], [2.573, 0.771, 6.046], [4.541, 2.48, 7.181], [5.128, 10.182, 6.211], [3.1, 10.235, 11.653], [0.467, 2.807, 13.744], [9.064, 8.465, 11.677], [7.665, 8.072, 12.466], [6.748, 4.844, 10.16], [6.664, 6.317, 10.822], [1.806, 5.547, 14.058], [1.436, 5.702, 12.481], [1.925, 8.03, 11.475], [2.347, 10.496, 7.482], [3.753, 8.386, 14.442], [4.578, 6.407, 7.961], [9.474, 3.353, 10.187], [1.462, 3.947, 14.39], [7.656, 5.48, 13.122], [9.219, 1.814, 10.513], [7.896, 7.128, 8.129], [5.435, 1.147, 6.892], [3.135, 2.264, 6.385], [9.962, 4.317, 7.173], [9.815, 9.608, 12.456], [4.354, 2.448, 8.787], [2.32, 7.533, 7.871], [6.473, 6.124, 6.202], [8.878, 5.3, 6.449], [1.109, 0.936, 5.365], [3.832, 8.592, 9.596], [0.96, 6.769, 8.346], [9.624, 3.639, 8.619], [4.681, 8.892, 7.096], [5.628, 5.337, 7.353], [1.571, 1.779, 9.558], [3.78, 10.468, 5.287], [9.927, 7.101, 11.531], [8.912, 5.241, 15.429], [1.353, 9.763, 9.626], [5.707, 4.967, 23.319], [6.962, 1.465, 24.901], [8.778, 3.19, 19.664], [5.751, 1.361, 21.17], [8.43, 4.969, 23.506], [5.708, 1.466, 23.319], [5.67, -0.284, 25.276], [3.114, 6.744, 20.051], [5.668, 6.722, 25.275], [2.059, 1.353, 19.648], [4.558, 8.344, 19.613], [3.514, -0.2, 17.791], [0.415, 3.218, 25.267], [9.546, 6.717, 23.794], [1.96, 8.378, 19.562], [9.779, 6.66, 21.652], [4.92, 3.238, 21.641], [3.21, -0.349, 19.746], [8.535, -0.121, 19.784], [6.964, 8.464, 24.901], [6.923, -0.532, 20.94], [3.182, 1.468, 23.515], [5.711, 8.462, 23.317], [9.545, 3.217, 23.793], [0.416, -0.283, 25.268], [2.477, 3.119, 17.742], [8.432, 8.466, 23.507], [1.768, -0.369, 21.371], [6.934, 6.92, 20.973], [4.294, 6.72, 23.805], [9.498, 8.487, 19.788], [8.112, 6.716, 25.324], [2.857, 3.218, 25.327], [4.464, 6.686, 21.675], [5.669, 3.22, 25.276], [1.86, 3.257, 21.224], [8.11, 3.217, 25.319], [1.707, 8.466, 24.901], [7.343, 4.622, 20.016], [0.415, 6.717, 25.268], [4.511, 5.036, 19.585], [9.898, 5.029, 19.567], [5.759, 5.056, 21.13], [7.44, 1.812, 20.276], [0.716, 1.414, 21.196], [0.458, 4.961, 23.311], [9.819, 3.245, 21.599], [1.708, 4.965, 24.899], [6.964, 4.967, 24.9], [1.986, 5.166, 19.508], [4.466, -0.293, 21.608], [7.771, -0.278, 18.051], [9.545, -0.282, 23.795], [3.18, 8.47, 23.515], [2.856, -0.282, 25.33], [3.181, 4.969, 23.513], [0.455, 1.465, 23.313], [8.111, -0.284, 25.322], [4.296, -0.282, 23.806], [9.775, -0.239, 21.678], [8.553, 6.597, 19.792], [0.551, 8.489, 21.174], [5.71, 8.46, 21.244], [4.297, 3.22, 23.804], [5.933, 0.25, 15.256], [3.105, 3.215, 19.547], [1.797, 6.741, 21.533], [0.457, 8.463, 23.313], [8.428, 1.466, 23.507], [1.709, 1.467, 24.899], [2.854, 6.718, 25.328], [0.675, 4.978, 21.188], [0.163, 1.597, 14.731], [7.228, 3.387, 14.683], [7.945, 6.816, 17.995], [5.358, 9.907, 12.925], [1.033, 6.51, 15.063], [0.503, 4.678, 17.073], [8.718, 3.205, 17.737], [8.388, 1.162, 12.552], [9.234, 7.557, 15.512], [5.329, 1.491, 11.143], [6.656, 4.854, 17.058], [1.554, 9.77, 13.727], [1.286, 0.887, 17.301], [4.552, 1.563, 19.64], [9.938, 1.394, 19.59], [5.668, 8.848, 17.011], [5.012, 3.058, 13.713], [4.766, 1.669, 16.849], [7.173, 1.119, 9.284], [3.426, 5.672, 14.2], [8.258, 1.224, 16.03]]}, "run_times": ["melt and quench of 2 cells with the learned potential PET-MAD, 64 runs (165 atoms): 3,746 to 5,618 s each on 4 vCPUs (AMD EPYC).", "r²SCAN relaxation, 124 runs (165 atoms): 135 to 843 s each on 16 vCPUs (AMD EPYC, Intel Xeon).", "HSE06 single point, 4 runs (165 atoms): 507 to 550 s each on 16 vCPUs (AMD EPYC)."]}